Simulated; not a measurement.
{"material": "amorphous SiO₂/largely crystalline HfO₂ with an oxide layer of W", "family": "dipole layers between amorphous silica and largely crystalline hafnia", "design": {"dopant": "W", "codopant": null, "share": 50}, "added_cations_1e14_per_cm2": {"W": 7.26}, "method": "Learned potentials made this structure. NEP89 quenched the two films, and PET-MAD relaxed them, and then, with every mass set to 25 u, melted the middle of the stack at 5000 K, held it at 3200 K for 4.5 ps, cooled it to 1400 K in 9 ps and then to 100 K, and relaxed it. r²SCAN at 500 eV (PAW, Γ point, dipole correction) then relaxed it for up to 12 steps, towards 0.12 eV/Å. Atoms tagged 0 stayed where the potentials put them, and those tagged 2 moved as one body. The undoped stacks' and crystalline oxides' values were calculated beforehand in the DFT code, with the same PAW files. A threshold shift is the vacuum step of a blank, which is the same stack with a layer of HfO₂, less this stack's.", "check_against_measurements": "This method missed its check: for six elements, differences between mean shifts were 0.32 V off, where 0.25 was allowed and predicting no change gives 0.44. That supports a large change's direction, and not its size. The other quantities are unchecked. No measured shift was compared for W.", "limits": "There is no silicon channel, gate metal or fixed charge, and the layer was put at the interface by hand. The potentials have no explicit long-range electrostatics. PET-MAD's energies favour large dipoles more than r²SCAN's do, so it probably exaggerates differences between layers. The slab's free faces can set its gap. The melt's height is fixed by an assumed volume for each oxide, which the added thickness mostly repeats.", "note": "This is one small glass. Its step scatters from glass to glass by 0.6 to 1.2 V, depending on the layer, so only the mean of many is a prediction. A state's shares are as the DFT code divides it among the atoms, and another division would give other shares.", "zero_of_the_shifts": "The blank only adds HfO₂ to HfO₂, which should shift nothing, yet its vacuum step lies 0.26 ± 0.05 V from that of the stack with no layer, for an unknown cause. So the zero of these shifts is unsure by about that much, and those from the blank were mostly more negative than the measured ones. This layer's mean shift is negative from the blank and positive from the stack with no layer, so the calculation doesn't show which way it moves a threshold.", "threshold_shift_of_all_cells_V": {"mean": -0.239, "standard_error": 0.08, "cells": 127, "mean_from_the_stack_with_no_layer": 0.022}, "r2SCAN": {"vacuum_step_hafnia_less_silica_eV": -0.964, "slab_gap_eV": 3.087, "highest_filled_state_shares": {"Si": 0.0, "O": 0.96, "Hf": 0.04, "W": 0.0}, "lowest_empty_state_shares": {"Si": 0.01, "O": 0.38, "Hf": 0.05, "W": 0.56}, "threshold_shift_V": -0.949, "largest_force_left_eV_per_angstrom": 0.11, "dopants": {"W": {"effective_coordination_number": 4.59, "oxygen_bond_angstrom": 1.844, "share_of_its_oxygens_on_Si": 0.29, "share_of_its_oxygens_on_Hf": 0.38}}, "Si_O_Si_bridges": 43, "oxygens_on_one_Si": 10, "O_O_bonds": 0}, "structure_from_the_learned_potentials": {"cell_angstrom": [10.5, 10.5, 31.0], "elements": "Si Si O O O O Si Si O Si Si Si O O Si O O O O O Si Si Si O Si Si O O Si Si O Si O O O O O Si Si O O O O O O O O O O O Si O Si O O O Si O O O Si O O O O O O O O Si Si O O O O O O O O Hf Hf O Hf Hf O O Hf O O Hf Hf O O O Hf O O O O O O O Hf O O Hf Hf Hf Hf O O Hf Hf O O O Hf Hf O O O O O O Hf O O Hf Hf O O O O Hf O O Hf O O O Hf O Hf O O O O W O O O O O O W O W W O W O O O O O O O O W W O W O O O O", "tags": "01010001011101111101010101100000111011110001101110110101101000011001101012222211222222211221121212121111111222211221222111212212121221111122111111111111111111111111111111111111", "positions_angstrom": [[0.085, 1.847, 6.423], [1.115, 8.231, 9.463], [5.733, 1.923, 9.085], [9.9, 4.71, 12.459], [9.48, 2.924, 5.791], [9.494, 8.159, 6.363], [8.336, 3.964, 6.418], [1.004, 0.485, 14.974], [6.788, 7.422, 6.133], [2.79, 3.953, 11.212], [6.81, 1.192, 10.074], [1.932, 1.119, 12.233], [6.843, 3.628, 5.844], [5.325, 6.574, 13.345], [3.289, 9.175, 11.089], [3.203, 5.556, 18.196], [1.733, 8.957, 10.736], [10.099, 0.096, 14.257], [8.656, 5.58, 6.314], [6.261, 0.6, 14.305], [0.212, 9.227, 6.714], [10.361, 4.637, 10.921], [4.4, 2.756, 8.69], [9.161, 5.436, 10.125], [8.275, 7.118, 6.794], [8.82, 6.98, 9.837], [0.335, 0.856, 11.902], [4.267, 8.167, 5.351], [3.259, 9.254, 6.102], [3.869, 7.798, 8.47], [1.657, 8.867, 5.99], [5.261, 3.991, 6.105], [0.659, 9.262, 21.194], [7.847, 7.669, 10.91], [9.05, 9.753, 18.286], [4.216, 2.88, 5.48], [3.143, 0.285, 11.453], [6.762, 1.69, 13.177], [5.038, 8.164, 13.219], [3.579, 3.461, 9.88], [1.594, 2.156, 5.874], [10.28, 0.24, 6.227], [2.362, 7.375, 8.898], [4.308, 8.478, 9.953], [2.076, 0.879, 13.826], [8.092, 7.309, 8.415], [8.277, 1.674, 9.595], [2.189, 2.667, 11.94], [9.907, 2.952, 18.22], [3.715, 9.208, 7.672], [7.4, 9.149, 11.363], [8.658, 9.868, 12.086], [5.203, 6.975, 6.03], [3.647, 8.377, 12.441], [8.313, 3.641, 7.999], [6.348, 1.5, 11.613], [9.51, 0.535, 12.814], [0.012, 2.103, 8.024], [10.323, 7.509, 10.019], [4.516, 6.73, 7.47], [3.172, 1.799, 6.151], [5.078, 5.465, 5.405], [3.427, 1.845, 7.762], [1.497, 4.931, 10.883], [10.172, 3.24, 10.164], [3.462, 0.288, 5.594], [4.916, 3.97, 7.717], [0.743, 1.626, 16.113], [6.893, 10.053, 10.095], [9.313, 2.744, 8.892], [2.291, 9.116, 17.009], [0.502, 9.185, 8.332], [5.988, 1.128, 17.173], [4.41, 4.343, 23.836], [1.934, 2.588, 25.594], [4.743, 6.093, 25.648], [9.993, 2.585, 25.648], [1.934, 6.09, 25.594], [3.853, 9.602, 17.046], [9.587, 6.121, 20.196], [3.3, 9.59, 24.121], [7.183, 9.591, 25.592], [5.888, 7.839, 25.222], [0.636, 4.335, 25.223], [4.41, 0.841, 23.837], [1.883, 7.84, 23.635], [0.636, 7.836, 25.222], [5.839, 6.216, 18.355], [3.239, 4.264, 20.271], [0.639, 0.836, 25.223], [8.551, 9.588, 24.12], [6.393, 4.828, 11.225], [0.09, 0.642, 19.966], [9.663, 0.837, 23.836], [4.327, 2.527, 20.364], [7.133, 7.836, 23.635], [1.381, 9.619, 18.312], [1.934, 9.588, 25.594], [7.017, 6.565, 15.951], [7.184, 6.091, 25.595], [8.551, 4.302, 20.213], [0.567, 6.164, 21.683], [6.97, 4.37, 21.501], [3.068, 0.742, 20.125], [5.761, 2.541, 21.838], [1.968, 7.692, 21.536], [1.729, 4.407, 21.515], [3.299, 6.092, 24.121], [5.886, 0.839, 25.223], [4.742, 9.589, 25.647], [7.181, 2.588, 25.592], [4.402, 9.619, 20.402], [7.027, 10.391, 18.436], [9.994, 6.086, 25.645], [1.883, 4.339, 23.638], [5.932, 6.326, 21.272], [8.55, 2.586, 24.122], [8.55, 6.087, 24.12], [4.74, 2.592, 25.649], [8.234, 9.734, 22.037], [2.984, 2.487, 22.002], [3.125, 6.041, 22.0], [9.66, 4.335, 23.837], [8.311, 2.496, 21.97], [3.3, 2.591, 24.12], [7.133, 0.838, 23.636], [8.962, 8.081, 20.212], [5.885, 4.34, 25.224], [9.451, 2.458, 20.143], [7.13, 4.34, 23.638], [8.32, 6.175, 21.92], [1.883, 0.841, 23.636], [9.661, 7.838, 23.833], [7.202, 8.062, 21.443], [8.632, 6.077, 18.272], [7.484, 5.158, 13.641], [6.923, 0.851, 21.583], [6.325, 8.872, 19.579], [4.412, 7.841, 23.834], [9.993, 9.586, 25.647], [1.632, 0.801, 21.482], [0.61, 7.423, 19.242], [4.522, 5.852, 19.902], [5.686, 9.578, 21.903], [8.524, 1.651, 16.272], [3.489, 7.789, 20.067], [6.003, 3.102, 13.554], [9.772, 2.797, 16.414], [3.918, 2.712, 18.252], [3.002, 9.549, 22.007], [9.934, 6.413, 14.612], [1.986, 7.526, 17.002], [5.687, 4.115, 19.959], [3.93, 4.582, 12.217], [4.796, 2.847, 16.73], [10.289, 3.434, 14.634], [7.174, 5.564, 17.313], [10.383, 9.308, 19.395], [4.025, 4.04, 15.769], [5.292, 10.308, 15.792], [7.989, 1.128, 19.786], [6.216, 8.932, 12.436], [0.572, 2.687, 21.346], [4.198, 1.378, 15.658], [8.402, 1.728, 13.126], [8.646, 4.41, 16.073], [0.8, 4.99, 19.501], [6.367, 3.821, 17.113], [9.232, 4.928, 14.202], [5.746, 4.832, 12.781], [4.823, 8.898, 14.65], [1.522, 5.971, 17.983], [0.868, 4.925, 16.789], [5.556, 0.791, 19.849], [1.589, 9.688, 15.697], [6.59, 9.391, 16.645]]}, "structure_after_r2SCAN": {"cell_angstrom": [10.5, 10.5, 31.0], "elements": "Si Si O O O O Si Si O Si Si Si O O Si O O O O O Si Si Si O Si Si O O Si Si O Si O O O O O Si Si O O O O O O O O O O O Si O Si O O O Si O O O Si O O O O O O O O Si Si O O O O O O O O Hf Hf O Hf Hf O O Hf O O Hf Hf O O O Hf O O O O O O O Hf O O Hf Hf Hf Hf O O Hf Hf O O O Hf Hf O O O O O O Hf O O Hf Hf O O O O Hf O O Hf O O O Hf O Hf O O O O W O O O O O O W O W W O W O O O O O O O O W W O W O O O O", "tags": "01010001011101111101010101100000111011110001101110110101101000011001101012222211222222211221121212121111111222211221222111212212121221111122111111111111111111111111111111111111", "positions_angstrom": [[0.085, 1.847, 6.423], [1.136, 8.259, 9.482], [5.733, 1.923, 9.085], [9.911, 4.827, 12.368], [9.48, 2.924, 5.791], [9.494, 8.159, 6.363], [8.336, 3.964, 6.418], [1.177, 0.504, 14.831], [6.788, 7.422, 6.133], [2.851, 3.985, 11.212], [6.83, 1.177, 10.032], [2.039, 1.119, 12.094], [6.843, 3.628, 5.844], [5.391, 6.631, 13.334], [3.369, 9.191, 11.054], [3.61, 5.703, 18.095], [1.805, 8.934, 10.76], [10.246, 0.134, 14.152], [8.656, 5.58, 6.314], [6.528, 0.625, 14.223], [0.212, 9.227, 6.714], [10.417, 4.662, 10.856], [4.4, 2.756, 8.69], [9.263, 5.455, 9.991], [8.275, 7.118, 6.794], [8.859, 6.997, 9.816], [0.447, 0.845, 11.773], [4.267, 8.167, 5.351], [3.259, 9.254, 6.102], [3.869, 7.798, 8.47], [1.657, 8.867, 5.99], [5.261, 3.991, 6.105], [1.115, 9.413, 21.072], [7.88, 7.652, 10.906], [9.454, 9.94, 18.19], [4.216, 2.88, 5.48], [3.236, 0.325, 11.266], [6.931, 1.732, 13.09], [5.145, 8.236, 13.221], [3.626, 3.495, 9.88], [1.594, 2.156, 5.874], [10.28, 0.24, 6.227], [2.362, 7.375, 8.898], [4.357, 8.443, 9.936], [2.242, 0.826, 13.666], [8.092, 7.309, 8.415], [8.295, 1.656, 9.562], [2.246, 2.687, 11.903], [10.313, 3.094, 18.074], [3.715, 9.208, 7.672], [7.475, 9.158, 11.32], [8.754, 9.891, 11.996], [5.203, 6.975, 6.03], [3.757, 8.49, 12.447], [8.313, 3.641, 7.999], [6.421, 1.501, 11.574], [9.635, 0.55, 12.704], [0.012, 2.103, 8.024], [10.33, 7.583, 10.067], [4.516, 6.73, 7.47], [3.172, 1.799, 6.151], [5.078, 5.465, 5.405], [3.427, 1.845, 7.762], [1.552, 4.942, 10.854], [10.175, 3.24, 10.169], [3.462, 0.288, 5.594], [4.916, 3.97, 7.717], [0.986, 1.72, 15.905], [6.926, 10.039, 10.051], [9.313, 2.744, 8.892], [2.585, 9.244, 16.89], [0.502, 9.185, 8.332], [6.291, 1.298, 17.051], [4.876, 4.526, 23.711], [2.399, 2.771, 25.469], [5.208, 6.276, 25.523], [10.458, 2.768, 25.523], [2.4, 6.273, 25.469], [4.121, 9.783, 16.954], [10.023, 6.276, 20.08], [3.766, 9.773, 23.996], [7.648, 9.774, 25.467], [6.353, 8.022, 25.097], [1.102, 4.518, 25.098], [4.876, 1.024, 23.712], [2.348, 8.023, 23.51], [1.101, 8.019, 25.097], [6.215, 6.431, 18.243], [3.684, 4.444, 20.166], [1.104, 1.019, 25.098], [9.016, 9.772, 23.996], [6.468, 4.895, 11.271], [0.488, 0.799, 19.892], [10.128, 1.02, 23.711], [4.774, 2.71, 20.232], [7.598, 8.019, 23.51], [1.745, 9.78, 18.206], [2.399, 9.771, 25.469], [7.428, 6.779, 15.873], [7.65, 6.274, 25.47], [9.0, 4.47, 20.104], [1.029, 6.343, 21.56], [7.418, 4.552, 21.374], [3.496, 0.916, 19.998], [6.21, 2.722, 21.708], [2.43, 7.868, 21.426], [2.171, 4.576, 21.393], [3.765, 6.275, 23.996], [6.351, 1.022, 25.098], [5.208, 9.772, 25.522], [7.646, 2.771, 25.468], [4.844, 9.804, 20.288], [7.433, 10.615, 18.297], [10.459, 6.27, 25.52], [2.348, 4.522, 23.513], [6.389, 6.509, 21.144], [9.015, 2.769, 23.997], [9.016, 6.27, 23.995], [5.206, 2.775, 25.524], [8.691, 9.924, 21.902], [3.444, 2.656, 21.875], [3.592, 6.227, 21.87], [10.126, 4.518, 23.712], [8.775, 2.667, 21.851], [3.766, 2.774, 23.996], [7.598, 1.021, 23.511], [9.405, 8.244, 20.108], [6.351, 4.523, 25.099], [9.902, 2.629, 20.025], [7.596, 4.524, 23.513], [8.773, 6.349, 21.802], [2.348, 1.024, 23.511], [10.127, 8.021, 23.708], [7.643, 8.253, 21.318], [9.003, 6.246, 18.19], [7.557, 5.214, 13.683], [7.377, 1.036, 21.459], [6.801, 9.086, 19.47], [4.877, 8.024, 23.709], [10.458, 9.77, 25.522], [2.082, 0.978, 21.362], [1.005, 7.563, 19.091], [4.943, 6.037, 19.798], [6.132, 9.763, 21.788], [8.794, 1.786, 16.217], [3.941, 7.977, 19.944], [6.154, 3.12, 13.509], [10.071, 2.915, 16.288], [4.273, 2.898, 18.125], [3.46, 9.732, 21.885], [10.031, 6.598, 14.446], [2.376, 7.65, 16.864], [6.133, 4.302, 19.833], [4.0, 4.594, 12.225], [5.109, 3.02, 16.579], [10.48, 3.602, 14.518], [7.546, 5.753, 17.216], [10.775, 9.463, 19.306], [4.303, 4.172, 15.591], [5.561, 10.429, 15.73], [8.408, 1.347, 19.651], [6.317, 8.974, 12.414], [1.032, 2.86, 21.224], [4.496, 1.515, 15.548], [8.567, 1.786, 12.983], [8.945, 4.564, 16.045], [1.221, 5.122, 19.394], [6.649, 4.031, 16.951], [9.349, 5.082, 14.134], [5.803, 4.872, 12.816], [5.012, 8.984, 14.645], [1.927, 6.11, 17.867], [1.264, 5.074, 16.668], [5.987, 0.976, 19.725], [1.785, 9.753, 15.609], [6.882, 9.539, 16.575]]}, "run_times": ["melt and quench of 2 cells with the learned potential PET-MAD, 64 runs (176 atoms): 2,266 to 5,828 s each on 4 vCPUs (AMD EPYC, Intel Xeon).", "r²SCAN relaxation, 126 runs (176 atoms): 113 to 816 s each on 16 vCPUs (AMD EPYC, Intel Xeon).", "HSE06 single point, 4 runs (176 atoms): 574 to 992 s each on 16 vCPUs (AMD EPYC, Intel Xeon).", "r²SCAN relaxation (176 atoms): 554 s on 16 vCPUs (AMD EPYC)."]}